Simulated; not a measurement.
{"formula": "SrCuAuP", "space_group": "P4/nmm", "property": "relaxed structure and formation energy", "method": {"name": "r²SCAN", "program": "dft", "known_error": "On compounds other than oxides and halides in our tests, it missed measured formation enthalpies by 0.06 eV per atom and volumes by 1.6% on average. Its competing phases and elements may have used any of our builds. Put on one zero, their energies agreed within 0.13 meV per atom in nine of ten, but about one magnetic run in fifty ended in another state."}, "notes": ["A learned potential took the relaxation's first steps, and DFT finished it. No distortion of lower symmetry was looked for, except any that an order of spins or orbitals brings, so the crystal may be unstable against one.", "The values with spin–orbit coupling rest on a further run, with no atom moved. All the others leave it out.", "The hull is built from a list of measured and predicted phases of these elements, in the same method. Most of those were relaxed by a learned potential and then loosely by DFT, which in a few left the potential's cell as it was.", "In our tests the cohesive energies of 22 transition metals missed by 0.4 eV per atom on average, and a compound carries its elements' errors in proportion.", "The states at the Fermi level are averaged over about 0.1 eV.", "The formation energy is relative to fcc Sr (ferromagnetic in r²SCAN, unlike the real metal; the moments lower that metal by about 8 meV per Sr atom), fcc Cu, fcc Au and black P (measured enthalpies usually start from red P or else from white P, which lies higher).", "Our list of phases has no other structure of this formula, so none was compared."], "values": {"formation_energy_eV_per_atom": -0.692, "energy_above_hull_meV_per_atom": 96, "cohesive_energy_eV_per_atom": 3.82, "band_gap_eV": 0.0, "states_at_fermi_level_per_eV_per_atom": 0.38, "unenhanced_sommerfeld_coefficient_mJ_per_K2_per_mol_of_atoms": 0.9, "density_g_per_cm3": 7.65, "volume_Å3_per_atom": 20.56, "magnetic_order": "none", "formation_energy_with_spin_orbit_eV_per_atom": -0.69, "band_gap_with_spin_orbit_eV": 0.0, "states_at_fermi_level_with_spin_orbit_per_eV_per_atom": 0.4, "dimensions_of_bonding": 3, "is_polar": false, "nearest_neighbours_Å": {"Cu–P": 2.37, "Au–Au": 2.76, "Sr–P": 3.08}, "neighbours": {"Sr": "4 P at 3.08 Å, 4 Au at 3.32 Å and 4 Cu at 3.34 Å", "Cu": "4 P at 2.37 Å and 4 Cu at 2.76 Å [CuP₄ tetrahedron]", "Au": "4 Au at 2.76 Å and 4 Sr at 3.32 Å", "P": "4 Cu at 2.37 Å and 4 Sr at 3.08 Å"}, "shortest_distances_of_other_pairs_Å": {"Sr–Sr": 3.9}, "lowest_mixture_of_other_formulas": [{"formula": "SrAuP", "space_group": "P6_3/mmc", "share_of_atoms": 0.75, "formation_energy_eV_per_atom": -1.051, "structure_is_from": "the Materials Project"}, {"formula": "Cu", "share_of_atoms": 0.25}], "energy_above_that_mixture_meV_per_atom": 96}, "structure": {"origin_choice": 2, "cell": {"a": 3.903, "c": 10.8}, "sites": [["Sr", "2c", 0.25, 0.25, 0.2507], ["Cu", "2a", 0.75, 0.25, 0], ["Au", "2b", 0.75, 0.25, 0.5], ["P", "2c", 0.25, 0.25, 0.8755]], "relaxed_in": "r²SCAN", "before_relaxation": {"source": "a calculated one from the Alexandria database", "space_group": "P4/nmm", "origin_choice": 2, "cell": {"a": 3.956, "c": 10.763}, "sites": [["Sr", "2c", 0.25, 0.25, 0.2481], ["Cu", "2a", 0.75, 0.25, 0], ["Au", "2b", 0.75, 0.25, 0.5], ["P", "2c", 0.25, 0.25, 0.8755]]}}, "notes_on_the_results": {"notes": ["Through its 4 P, Sr shares edges with 4 Sr and 4 Cu, and corners with 4 Sr (Sr–P–Sr 127°) and 8 Cu. Through its 4 P, Cu shares edges with 4 Sr and 4 Cu, and corners with 8 Sr and 4 Cu (Cu–P–Cu 111°). That count leaves out Au.", "No lower state came from starting with parallel or opposed spins."]}, "run_times": {"relaxation_and_ground_state": ["The learned potential PET-MAD, first guess at the structure, which DFT may not use (8 atoms): 13 s on 4 vCPUs (Intel Xeon).", "r²SCAN single point, 10 runs: from 4 s (8 atoms, 196 k-points, light settings) to 13 s (16 atoms, 98 k-points, spin-polarised, light settings) on 4 vCPUs, summing to 84 s.", "r²SCAN single point, 2 runs (16 atoms, spin-polarised, light settings): 15 s (100 k-points) and 20 s (128 k-points) on 16 vCPUs (AMD EPYC).", "r²SCAN relaxation (8 atoms, 256 k-points, 5 steps): 10 s on 4 vCPUs (AMD EPYC).", "r²SCAN single point with band energies (8 atoms, 294 k-points, bands at 149 k-points): 6 s on 16 vCPUs (AMD EPYC).", "r²SCAN single point with density of states (8 atoms, 128 k-points, 1,024-point k-mesh for the density of states): 10 s on 4 vCPUs (AMD EPYC).", "r²SCAN+SOC single point with density of states (8 atoms, 128 k-points, 1,024-point k-mesh for the density of states): 17 s on 16 vCPUs (AMD EPYC).", "Together these used 23 vCPU-minutes."]}}